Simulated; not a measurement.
{"formula": "C10H10Cu2O12", "space_group": "P2_1/c", "property": "magnetic ground state among collinear orders", "method": {"name": "r²SCAN+rVV10", "program": "dft", "known_error": "On insulators without a U in our tests, it told rightly whether a magnet has a net moment or is an antiferromagnet in 124 of 135, missed measured ordered moments by 0.4 μB on average, and gave an order to 9 of 22 that really have none. Its competing phases and elements may have used any of our builds. Put on one zero, their energies agreed within 0.13 meV per atom in nine of ten, but about one magnetic run in fifty ended in another state."}, "notes": ["The formula unit of a net moment is CuH₅C₅O₆.", "The moments are spins alone, and a site's is that within a sphere whose radius is about 0.4 of its atom's shortest bond.", "A label such as O1 counts that element's sites, in the structure's order.", "r²SCAN binds monovalent Cu in oxides too weakly against divalent Cu and the metal, by about 0.1 eV for each Cu atom in our test against measurement. So it makes Cu₂O unstable against CuO and Cu, though the real one is stable.", "Without a U, the gap in r²SCAN+rVV10 of a compound with moments on an open d shell can be several times too narrow."], "caution": "Some of these results are doubtful; see the notes after them.", "values": {"magnetic_order": "antiferromagnetic", "kind_of_order_is_decided_in_this_method": false, "net_moment_μB_per_formula_unit": 0.0, "site_moments_μB": {"Cu": [0.71, -0.71], "O1": [0.03, -0.03], "O3": [0.06, -0.06], "O6": [0.05, -0.05]}, "list_of_orders": [{"order": "the ground state's order (spins opposed in none of the Cu–Cu pairs at 5.08 Å, none at 5.15 Å and all at 5.97 Å)", "energy_meV_per_magnetic_atom": -0.1}, {"order": "parallel spins", "energy_meV_per_magnetic_atom": 0}, {"order": "spins opposed in all of the Cu–Cu pairs at 5.08 Å, none at 5.15 Å and all at 5.97 Å", "energy_meV_per_magnetic_atom": 0.0}, {"order": "spins opposed in all of the Cu–Cu pairs at 5.08 Å, none at 5.15 Å and none at 5.97 Å", "energy_meV_per_magnetic_atom": 0.0}]}, "structure": {"cell": {"a": 5.084, "b": 16.351, "c": 8.766, "beta": 115.3}, "sites": [["Cu", "4e", 0.027, 0.1672, 0.3709], ["H", "4e", 0.0649, 0.093, 0.6334], ["H", "4e", -0.0274, 0.69, 0.8505], ["H", "4e", 0.3753, 0.0531, 0.5529], ["H", "4e", 0.3882, 0.602, 0.636], ["H", "4e", 0.4127, 0.613, 0.9839], ["C", "4e", 0.0612, 0.083, 0.0315], ["C", "4e", 0.1042, 0.1732, 0.0563], ["C", "4e", 0.2164, 0.5573, 0.5779], ["C", "4e", 0.2811, 0.0253, 0.1097], ["C", "4e", 0.4148, 0.5507, 0.2771], ["O", "4e", 0.1134, 0.2128, 0.9367], ["O", "4e", 0.0451, 0.6419, 0.926], ["O", "4e", 0.1044, 0.2074, 0.1865], ["O", "4e", 0.2365, 0.499, 0.1841], ["O", "4e", 0.3896, 0.0909, 0.47], ["O", "4e", 0.3571, 0.6257, 0.2839]], "relaxed_in": "r²SCAN+rVV10", "starting_structure": "a measured one from the Crystallography Open Database"}, "ground_state": {"method": "r²SCAN+rVV10", "program": "dft", "energy_above_hull_meV_per_atom": 126}, "notes_on_the_results": {"notes": ["By their coarse meshes of k-points, the list's energies can be several meV off.", "The lowest orders that were compared lie within 1 meV per magnetic atom of each other, so in this method the crystal would order only below about 10 K, if at all, unless other pairs of spins couple more strongly.", "The magnetic order is undecided, since the lowest states are too close to rank with confidence. One of them has a net moment of 1.0 μB per formula unit, and the values are for another. Spins are parallel out to 5.77 Å, and opposed in all of the Cu–Cu pairs at 5.97 Å and in all at 6.99 Å. The spins form (010) layers 2.7 to 5.5 Å apart, two up and two down.", "This is the lowest state found from 15 collinear starts. The list's distances and energies, per Cu, are from rougher runs with fewer k-points, on the structure relaxed from parallel spins. With the full k-points, and relaxed only where that promised a gain, this state lies 0.1 meV per Cu below parallel spins. Relaxing this order promised next to no gain, so its structure is the one to which the parallel start relaxed. In the rougher runs, an opposed order at +0.5 meV per Cu has a gap in r²SCAN+rVV10 that is 0.07 eV wider than parallel spins'. The list leaves out further states, from +0.4 up."]}}